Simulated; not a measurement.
{"formula": "Ni3GeP", "space_group": "Cm", "property": "Bader charges", "method": {"name": "r²SCAN, with Bader's analysis of the density", "program": "our DFT code", "known_error": "In our tests on over 100 crystals, our DFT code's and VASP's mean charges of an element differed by 0.01 e in the median, and by about 0.3 e at most, in perchlorates, where our DFT code's match a calculation with all the electrons."}, "notes": ["Sites are numbered by element in the order of the structure's list, and are given only where an element's atoms differ by 0.05 e or more.", "A Bader charge is not an oxidation state: in a salt it's usually smaller, and in an alloy it also counts how the atoms share the space.", "Our own script averages the atoms' charges, and gives any maximum of the density on a bond between two like atoms of a non-metal or metalloid to those atoms.", "Electrons between the atoms, as in an electride, count as an atom's unless the density has a maximum there."], "structure": {"cell": {"a": 12, "b": 3.348, "c": 6.028, "beta": 94.73}, "sites": [["Ni", "2a", 0, 0, 0], ["Ni", "2a", 0.0218, 0, 0.4273], ["Ni", "2a", 0.207, 0, 0.2802], ["Ni", "2a", 0.3255, 0, 0.9232], ["Ni", "2a", 0.6574, 0, 0.8846], ["Ni", "2a", 0.8176, 0, 0.5887], ["Ge", "2a", 0.4694, 0, 0.6825], ["Ge", "2a", 0.8409, 0, 0.2015], ["P", "2a", 0.19, 0, 0.6465], ["P", "2a", 0.5767, 0, 0.2056]], "relaxed_in": "r²SCAN", "starting_structure": "a calculated one from the Alexandria database"}, "values": {"mean_charges_e": {"Ni": 0.07, "Ge": 0.13, "P": -0.33}, "charges_of_unlike_sites_e": {"Ni1": 0.1, "Ni2": 0.04, "Ni3": 0.11, "Ni4": -0.07, "Ni5": 0.11, "Ni6": 0.11}, "mean_basin_volumes_Å3": {"Ni": 10.8, "Ge": 14.2, "P": 13.7}}, "ground_state": {"method": "r²SCAN", "program": "our DFT code", "energy_above_hull_meV_per_atom": 88, "magnetic_order": "none"}, "run_times": {"this_property": ["Our DFT code, r²SCAN single point with Bader charges (10 atoms, 768 k-points): 26 s on 16 vCPUs (AMD EPYC)."]}}